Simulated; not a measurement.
{"formula": "Cd2TeS", "space_group": "P3m1", "property": "relaxed structure and formation energy", "method": {"name": "r²SCAN+rVV10", "program": "dft", "known_error": "On compounds with a large volume per atom in our tests, it missed measured formation enthalpies by 0.06 eV per atom and volumes by 1.7% on average. Its competing phases and elements may have used any of our builds. Put on one zero, their energies agreed within 0.13 meV per atom in nine of ten, but about one magnetic run in fifty ended in another state."}, "notes": ["A learned potential took the relaxation's first steps, and DFT finished it. No distortion of lower symmetry was looked for, except any that an order of spins or orbitals brings, so the crystal may be unstable against one.", "The values with spin–orbit coupling rest on a further run, with no atom moved. All the others leave it out.", "The hull is built from a list of measured and predicted phases of these elements, in the same method. Most of those were relaxed by a learned potential and then loosely by DFT, which in a few left the potential's cell as it was.", "A label such as Cd1 counts that element's sites, in the structure's order.", "The formation energy is relative to hcp Cd, trigonal Te and orthorhombic S₈.", "The relaxed crystal is itself among the listed phases, one from the Materials Project.", "Its two gaps alone don't show whether spin–orbit coupling has inverted the bands.", "With spin–orbit coupling a gap in r²SCAN+rVV10 is usually too narrow, unless the bands are inverted, so it needn't be nearer the real one than the gap without."], "caution": "Some of these results are doubtful; see the notes after them.", "values": {"formation_energy_eV_per_atom": -0.599, "energy_above_hull_meV_per_atom": 52, "cohesive_energy_eV_per_atom": 2.66, "band_gap_eV": 0.45, "gap_is_direct": true, "least_direct_gap_eV": 0.45, "density_g_per_cm3": 5.39, "volume_Å3_per_atom": 29.59, "magnetic_order": "none", "formation_energy_with_spin_orbit_eV_per_atom": -0.594, "band_gap_with_spin_orbit_eV": 0.19, "least_direct_gap_with_spin_orbit_eV": 0.19, "dimensions_of_bonding": 3, "is_polar": true, "nearest_neighbours_Å": {"Cd–S": 2.53, "Cd–Te": 2.77}, "neighbours": {"Cd1": "3 S at 2.61 Å and 1 Te at 2.82 Å [CdS₃Te tetrahedron, angles 105 to 114°]", "Cd2": "1 S at 2.53 Å and 3 Te at 2.77 Å [CdSTe₃ tetrahedron, angles 104 to 114°]", "Te": "4 Cd (3 at 2.77 and 1 at 2.82 Å)", "S": "4 Cd (1 at 2.53 and 3 at 2.61 Å)"}, "lowest_mixture_of_other_formulas": [{"formula": "CdS", "space_group": "P6_3mc", "share_of_atoms": 0.5, "formation_energy_eV_per_atom": -0.786, "structure_is_from": "the Materials Project"}, {"formula": "CdTe", "space_group": "F-43m", "share_of_atoms": 0.5, "formation_energy_eV_per_atom": -0.517, "structure_is_from": "the Materials Project"}], "energy_above_that_mixture_meV_per_atom": 52}, "structure": {"cell": {"a": 4.366, "c": 7.169}, "sites": [["Cd", "1a", 0, 0, 0], ["Cd", "1b", "1/3", "2/3", 0.447], ["Te", "1a", 0, 0, 0.6059], ["S", "1b", "1/3", "2/3", 0.0943]], "relaxed_in": "r²SCAN+rVV10", "before_relaxation": {"source": "a calculated one from the Materials Project", "space_group": "P3m1", "cell": {"a": 4.442, "c": 7.27}, "sites": [["Cd", "1a", 0, 0, 0], ["Cd", "1b", "1/3", "2/3", 0.4493], ["Te", "1a", 0, 0, 0.6058], ["S", "1b", "1/3", "2/3", 0.0959]]}}, "notes_on_the_results": {"notes": ["With a gap as narrow as this crystal's, r²SCAN+rVV10 can put the wrong valley lowest, as it does in Ge.", "Through its 1 Te and 3 S, Cd1 shares corners with 12 Cd (Cd–S/Te–Cd 105 to 114°). Through its 3 Te and 1 S, Cd2 shares corners with 12 Cd (Cd–S/Te–Cd 104 to 114°).", "Another structure of this formula, one from Alexandria in space group I-42d, lies 33 meV per atom below the crystal. That structure has a formation energy of −0.632 eV per atom and 29.4 Å³ per atom, and is listed with 8 atoms in its primitive cell. On its own mesh of k-points, that structure's gap is 1.2 eV in r²SCAN+rVV10.", "No moments survive from a start with parallel spins.", "The band gap is direct, at Γ.", "In r²SCAN+rVV10, a gap as narrow as this crystal's is often half the real one, or less."]}, "run_times": {"relaxation_and_ground_state": ["The learned potential PET-MAD, first guess at the structure, which DFT may not use (4 atoms): 9 s on 4 vCPUs (Intel Xeon).", "r²SCAN+rVV10 single point, 4 runs (4 atoms): from 7 s (108 k-points, spin-polarised) to 10 s (450 k-points) on 4 vCPUs, summing to 33 s.", "r²SCAN+rVV10 relaxation (4 atoms, 196 k-points, 5 steps): 10 s on 4 vCPUs (Intel Xeon 6975P-C).", "r²SCAN+rVV10 single point with band energies, 2 runs (4 atoms, 240 k-points): 10 s (bands at 3 k-points) and 16 s (bands at 139 k-points) on 4 vCPUs (AMD EPYC).", "r²SCAN+rVV10+SOC single point with band energies (4 atoms, 144 k-points, bands at 7 k-points): 14 s on 4 vCPUs (AMD EPYC).", "r²SCAN+rVV10+SOC single point with band energies (4 atoms, 144 k-points, with a search for the band edges over many further k-points): 10 s on 16 vCPUs (AMD EPYC).", "Together these used 8.8 vCPU-minutes."]}}